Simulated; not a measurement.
{"formula": "Mg5Al2Sn", "space_group": "I4/mcm", "property": "orbital make-up of the electronic states", "method": {"name": "r²SCAN, with Löwdin's projections of the states", "program": "our DFT code", "known_error": "In our tests on 61 crystals, our DFT code and VASP agreed within 0.05 eV on a centre and 1 point on a share nine times in ten, but another choice of orbitals often changes a share by 10 to 60% of itself, and typically moves a centre by 0.1 eV, or by 0.3 for an early metal's d and 0.7 for a metal's p."}, "notes": ["Our DFT code projects the states on free atoms' orbitals, made orthogonal by Löwdin's method, and our own script averages over energy, so counts and shares are approximate.", "A shell's centre is the mean energy of the middle 80% of its filled states, over all its element's atoms, and its marks are the means around their 10% and 90% points. Its count includes its share of the bonds, so a formally empty shell has one too.", "Energies are from the Fermi level, and states are counted down to −17 eV. A shell may have gaps between its marks, so its centre is a mean and needn't be a level. Weight in a distant band can pull a mark far out, and the centre too.", "Densities of states are of both spins, and are converged to about 5%, except beside narrow peaks and in dips. Those at the Fermi level are averaged over about 0.1 eV, so beside a steep edge they take in its tail.", "These states are calculated without spin–orbit coupling, which would split Sn 5p."], "caution": "Some of these results are doubtful; see the notes after them.", "values": {"filled_shells": {"Al 3p": {"electrons_per_atom": 3.2, "centre_eV": -2.73, "lower_mark_eV": -5.9, "upper_mark_eV": -0.6}, "Sn 5s": {"electrons_per_atom": 1.8, "centre_eV": -7.68, "lower_mark_eV": -8.9, "upper_mark_eV": -3.3}, "Sn 5p": {"electrons_per_atom": 4.1, "centre_eV": -2.72, "lower_mark_eV": -4.9, "upper_mark_eV": -0.8}}, "states_at_the_fermi_level_per_eV_per_atom": 0.45, "mean_states_per_eV_per_atom_in_ranges_from_the_fermi_level": {"−1.5 to 0 eV": 0.36, "−0.3 to 0 eV": 0.34, "0 to 0.3 eV": 0.48, "0 to 1.5 eV": 0.39}, "shares_at_the_fermi_level_percent": {"Al 3p": 39, "Sn 5p": 14, "Sn 5s": 2, "the rest": 45}, "states_at_the_fermi_level_per_eV_per_atom_of_its_element": {"Al 3p": 0.7, "Sn 5s": 0.056, "Sn 5p": 0.49}}, "structure": {"cell": {"a": 7.1, "c": 13.958}, "sites": [["Mg", "4c", 0, 0, 0], ["Mg", "16l", 0.1633, 0.6633, 0.1479], ["Al", "8h", 0.3698, 0.8698, 0], ["Sn", "4a", 0, 0, 0.25]], "relaxed_in": "r²SCAN", "starting_structure": "a calculated one from the Alexandria database"}, "ground_state": {"method": "r²SCAN", "program": "our DFT code", "energy_above_hull_meV_per_atom": 124, "magnetic_order": "none"}, "notes_on_the_results": {"notes": ["Within 1.5 eV of the Fermi level the density of states, per eV and atom and averaged over about 0.1 eV, is highest (0.50) at +0.05 eV. Within 1.5 eV of the Fermi level it is lowest (0.26) at +1.30 eV.", "The rest of the states lies in shells that aren't named, such as most elements' outer s, or in no orbital, as between the atoms. At the Fermi level it is so large that the named shells are a poor description. Most metals' empty p shells aren't projected on, so their neighbours' counts and shares take in part of that weight."]}, "run_times": {"this_property": ["Our DFT code, r²SCAN single point with density of states (16 atoms, 6×6×6 k-mesh, 11×11×11 k-mesh for the density of states): 31 s on 16 vCPUs (Intel Xeon)."]}}